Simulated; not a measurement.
{"property": "capture of carriers at a defect's level", "host": "wurtzite AlN", "formula": "AlN", "space_group": "P6_3mc", "defect": "S on a site of N next to Ti on a site of Al", "symbol": "S_N–Ti_Al", "level": "(+2/+1)", "series": ["Capture at the levels of S_N–Ti_Al in wurtzite AlN", "Capture at the (+2/+1) level of S_N in wurtzite AlN, alone and with a neighbouring defect", "Capture at the (+2/+1) level of Ti_Al in wurtzite AlN, alone and with a neighbouring defect"], "method": "Every value is calculated by DFT, and not measured, in our plane-wave PAW DFT code. Each is under its method's name: the screened hybrid HSE06; DD-r²SCAN, which is r²SCAN with a share of 1/ε∞ = 0.236 of unscreened exact exchange; the middle-range hybrid HISS; or plain r²SCAN, whose gap is too narrow. The cell has 160 sites, on r²SCAN's lattice, with one mean-value k-point and smooth cutoffs centred on 480 eV (HSE06 and HISS) and 510 eV (DD-r²SCAN and r²SCAN). Each charge's start came from a search of many sites, shapes and spins in r²SCAN and HSE06, on an earlier build. HSE06 relaxed those starts. To find two states that a downhill path joins, one charge's structure is then given the other charge and relaxed. Each method relaxed both states at those spins, and followed each along the line through the minima, with closed shells kept unpolarised. Lower electronic states were searched for at both minima's structures, and not at the other points. The points take a looser SCF tolerance than the default, which moved a test's energy by under 0.2 meV. Where the carrier leaves its orbital on the defect, the difference of the two curves is extended as a straight line. Levels have Kumagai and Oba's correction (Phys. Rev. B 89, 195205), and count from that method's own band edges. The ions beyond the cell are added, as a second vibration that a point charge displaces, to the relaxation energies, Huang–Rhys factors, light, barriers and cross-sections. Cross-sections follow Alkauskas, Yan and Van de Walle (Phys. Rev. B 90, 075202), on each method's anharmonic curves. All take HSE06's electron–phonon coupling with the bands within 26 meV of the edge, uncorrected for the cell's charge, and a point charge's Sommerfeld factor at HSE06's harmonic mean mass. That analysis is by our own code. There is no spin–orbit coupling, dispersion term, vibrational entropy or narrowing of the gap by vibrations.", "lab_check": {"result": "This kind missed most of the marks that were set before it was compared with measurements. Only its levels passed. The figures are HSE06's, mostly for Si, Ge and GaN, and no gate oxide or silicon nitride was checked.", "levels": "Passed in HSE06 and DD-r²SCAN, and missed in the other two. 55 of 57 were found, and missed by 0.13 eV on average (10% of the gap), and by up to 0.67. DD-r²SCAN's missed by 0.13, HISS's by 0.18 and r²SCAN's by 0.28. Differences within a host missed by 0.14 eV, which is 90% of their mean size, though those over 0.2 eV had the right sign in 93% of pairs. The only three in oxides (Ga₂O₃ and ZnO) were all about 0.4 eV too shallow (34 to 71% of their depth). HSE06's gaps of GaN and AlN are 8% too narrow, and the other hybrids' 5 to 16% too wide. Oxides' gaps may be further off.", "relaxation_energies": "Missed. 20 were too large by 0.17 eV on average (53% of the measured mean), as an offset and not a factor, and the other hybrids' were larger still. In GaN about 0.07 eV of that comes from how the measured ones are defined. Changes within a host were good to 28%, and those over 0.1 eV had the right sign in 96% of pairs. Ten phonon energies were 37% too low, largely as they leave out the ions beyond the cell.", "light": "Missed. All 16 energies were too low, by 0.45 eV on average (17%; DD-r²SCAN's missed by 12% and HISS's by 11%) and by up to 1.3 in ZnO, though changes over 0.2 eV within a host all had the right sign. Ten widths in GaN were within 11% on average, but their order was unreliable.", "cross_sections": "Missed badly. 30 of 44 got a value. The 16 that release under three times their relaxation energy were off by a median factor of 10, and by up to 10⁵. The other 14 were off by a median factor of about 6,000, and by up to 10¹⁰ or more, nearly all too low, as were all 7 at attractive centres.", "barriers": "Missed. The cross-sections' own had a value for only 11, which missed by 0.02 eV on average, or as much as their size. Of the 16 classical barriers on the curves, 8 were under 0.1 eV, and the rest were 0.12 to 2.3 eV. So a high barrier or a small cross-section here doesn't show that the real capture is slow."}, "known_error": "A random sample, of 69 levels of 25 defects, was repeated in HSE06 in a cell about twice as large, at one k-point. In gaps over 2 eV the levels moved by 0.3% of the gap on average, the relaxation energies by 1.5% of their mean and the barriers by 5% of theirs. In narrower gaps those were 1.3%, 7% and 27%, the last mostly in a few cases. Cross-sections typically moved under twofold, but at worst by over 10⁵ (in Ge). By the later, fuller set of those repeats, about one in nine distances between the minima, and one in seven Huang–Rhys factors, moved by 10% or more. Searching 26 crossings in all coordinates changed their barriers by about 20% of their mean, and lowered 5 by over 0.1 eV. In a small cell, VASP's HSE06 repeated 172 sums of the two relaxation energies to 0.3% of their mean in the wider gaps, and to 0.5% in the narrower. In one more it ended in another electronic state, and was 55% higher. A barrier that rests on an extended curve is rough. Searching 61 defects again, with three times the random moves, found a lower state at 7 of their 183 stable charges (4%).", "definitions": "Q is the mass-weighted distance along the straight line from the higher charge's minimum (x = 0) to the lower's (x = 1). A charge's relaxation energy is its energy at the other's structure above its own minimum. Its phonon energy is from the cell's curvature along Q about that minimum, and its Huang–Rhys factor counts the phonons in its relaxation. A barrier on the curves is the least classical energy at which the two states meet, with the carrier at its band's edge. Tunnelling or a crossing off the line can make a real activation energy far lower, and a repulsive centre's field adds to it. Marcus's is (released − λ)²/4λ, for the mean relaxation energy λ, where the two are within twofold. A capture is inverted if it releases more than the final charge's relaxation energy. Light's energies are vertical ones, between the level and that band's edge. They're given where they lie in the gap and both charges keep the carrier on the defect, and don't show that it glows. A width is at half height, for a Gaussian. It takes one vibration along the line for all those in the cell, and so is narrower than they would give wherever soft and stiff ones both take part. A cross-section is for direct capture by many phonons alone, into one final structure, and is the coefficient over √(3kT/m), with the density-of-states mass. It leaves out capture through excited or hydrogen-like states, other vibrations, Auger capture and light, so a real one can be far larger. The carrier is taken to be in its band, though many oxides trap holes by themselves. A host's atom between the sites, with an empty site beside it, has sometimes just swung aside by about 1 Å, with its bonds whole. A small v is a vacancy.", "notes_with_values_in_HSE06_unless_they_name_another_method": ["Some of these results are doubtful; see the notes after them."], "band_gap_eV": {"HSE06": 5.59, "DD-r²SCAN": 6.65, "HISS": 6.62, "r²SCAN": 4.91}, "level_above_valence_band_eV": {"HSE06": 2.57, "DD-r²SCAN": 2.94, "HISS": 2.72, "r²SCAN": 2.22}, "distance_between_the_minima_u½Å": {"HSE06": 0.97, "DD-r²SCAN": 0.98, "HISS": 0.99, "r²SCAN": 0.94}, "longest_move_of_an_atom_Å": {"HSE06": 0.09, "DD-r²SCAN": 0.09, "HISS": 0.09, "r²SCAN": 0.08}, "part_of_each_relaxation_energy_from_ions_beyond_the_cell_eV": 0.2, "states": [{"charge": 2, "net_spin_μB": 0, "structure_in_HSE06": "One Ti lies 0.63 Å from a 4-fold site of Al, with 4 N at 1.89 to 2.28 Å and 1 S at 2.37 Å. One S lies on a 4-fold site of N, with 3 Al at 2.23 Å and 1 Ti at 2.37 Å. Those two atoms are 2.37 Å apart.", "relaxation_energy_eV": {"HSE06": 0.72, "DD-r²SCAN": 0.76, "HISS": 0.8, "r²SCAN": 0.66}, "phonon_energy_meV": {"HSE06": 70, "DD-r²SCAN": 72, "HISS": 73, "r²SCAN": 68}, "Huang_Rhys_factor": {"HSE06": 9.2, "DD-r²SCAN": 9.5, "HISS": 9.9, "r²SCAN": 8.5}}, {"charge": 1, "net_spin_μB": 1, "structure_in_HSE06": "One Ti lies 0.59 Å from a 4-fold site of Al, with 4 N at 1.91 to 2.38 Å and 1 S at 2.36 Å. One S lies on a 4-fold site of N, with 3 Al at 2.21 Å and 1 Ti at 2.36 Å. Those two atoms are 2.36 Å apart.", "relaxation_energy_eV": {"HSE06": 0.74, "DD-r²SCAN": 0.78, "HISS": 0.83, "r²SCAN": 0.68}, "phonon_energy_meV": {"HSE06": 68, "DD-r²SCAN": 70, "HISS": 71, "r²SCAN": 66}, "Huang_Rhys_factor": {"HSE06": 9.7, "DD-r²SCAN": 10.0, "HISS": 11.0, "r²SCAN": 9.0}}], "electron_capture": {"reaction": "S_N–Ti_Al(+2) + e⁻ → S_N–Ti_Al(+1)", "centre": "attractive", "energy_released_eV": {"HSE06": 3.03, "DD-r²SCAN": 3.71, "HISS": 3.9, "r²SCAN": 2.69}, "barrier_rests_on_an_extended_curve_in": "HSE06, DD-r²SCAN, HISS and r²SCAN", "barrier_on_the_curves_eV": {"DD-r²SCAN": "over 2.5", "HISS": "over 2.5"}, "Marcus's_barrier_eV": {"HSE06": 1.82, "DD-r²SCAN": "over 2.5", "HISS": "over 2.5", "r²SCAN": 1.53}, "emitted_light_eV": {"HSE06": 2.29, "DD-r²SCAN": 2.93, "HISS": 3.07, "r²SCAN": 2.01}, "its_width_at_0_K_eV": {"HISS": 0.62}, "absorbed_light_that_frees_the_carrier_eV": {"HSE06": 3.75, "DD-r²SCAN": 4.47, "HISS": 4.7, "r²SCAN": 3.35}, "doubts_on_the_cross_section": "In HSE06 the capture releases over three times its relaxation energy, where one vibration gives far too little, and other routes usually take over. The coupling along the line is very weak, as it is where symmetry forbids it, so other vibrations, or a band just past the edge, may carry the capture. An attractive centre often captures much faster through its hydrogen-like states.", "direct_multiphonon_cross_section_at_300_K_cm²": {"HSE06": "under 1e-24", "DD-r²SCAN": "under 1e-24", "HISS": "under 1e-24", "r²SCAN": "under 1e-24"}, "in_HSE06": {"coupling_eV_per_u½Å": 0.0014, "coupling_taken_at": "S_N–Ti_Al(+1)", "Sommerfeld_factor_at_300_K": 22.0}}, "hole_capture": {"reaction": "S_N–Ti_Al(+1) + h⁺ → S_N–Ti_Al(+2)", "centre": "repulsive", "energy_released_eV": {"HSE06": 2.57, "DD-r²SCAN": 2.94, "HISS": 2.72, "r²SCAN": 2.22}, "Marcus's_barrier_eV": {"HSE06": 1.16, "DD-r²SCAN": 1.53, "HISS": 1.12, "r²SCAN": 0.9}, "emitted_light_eV": {"HSE06": 1.85, "DD-r²SCAN": 2.18, "HISS": 1.92, "r²SCAN": 1.56}, "its_width_at_0_K_eV": {"HSE06": 0.56, "DD-r²SCAN": 0.57, "HISS": 0.59, "r²SCAN": 0.53}, "absorbed_light_that_frees_the_carrier_eV": {"HSE06": 3.3, "DD-r²SCAN": 3.72, "HISS": 3.55, "r²SCAN": 2.89}, "doubts_on_the_cross_section": "In HSE06 the capture releases over three times its relaxation energy, where one vibration gives far too little, and other routes usually take over.", "direct_multiphonon_cross_section_at_300_K_cm²": {"HSE06": "under 1e-24", "DD-r²SCAN": "under 1e-24", "HISS": "under 1e-24", "r²SCAN": "under 1e-24"}, "in_HSE06": {"coupling_eV_per_u½Å": 0.0038, "coupling_taken_at": "S_N–Ti_Al(+1)", "Sommerfeld_factor_at_300_K": 0.0011}}, "agreement_between_methods": {"the_level_lies": {"in the gap's lower half": "HSE06, DD-r²SCAN, HISS and r²SCAN"}, "the_lower_barrier_on_the_curves_is": {"the hole's": "HSE06, DD-r²SCAN, HISS and r²SCAN"}, "the_electron's_capture_is": {"inverted": "HSE06, DD-r²SCAN, HISS and r²SCAN"}, "the_hole's_capture_is": {"inverted": "HSE06, DD-r²SCAN, HISS and r²SCAN"}, "range_of_λ_among_the_hybrids_as_percent_of_its_mean": 11}, "atoms_in_HSE06": {"orbital_that_takes_the_carrier": "By Löwdin's projections at x = 0.5 and one k-point, which can make like atoms differ, it has 81% on Ti1 (mostly d), and 0% on the half of the atoms that is furthest from the defect.", "bonds_and_near_distances_that_change_most_Å_from_+2_to_+1": ["Ti1–N2 1.887 → 1.996", "N3–Ti1 1.889 → 1.991", "N4–Ti1 2.284 → 2.376", "N4–Al6 2.047 → 1.983", "Al4–N2 1.929 → 1.875", "Al5–N3 1.915 → 1.863"], "columns": "atom | place at x = 0, in Å from the defect's middle | move to x = 1, in Å | moments at x = 0 and 1, in μB | Bader charges likewise", "nearest_atoms": ["Ti1 | 0.00 0.00 -1.19 | 0.06 -0.03 0.05 | 0.00 0.78 | 2.08 1.81", "N1 | 1.63 -0.95 -1.23 | 0.07 -0.05 -0.02 | 0.00 -0.01 | -2.17 -2.26", "N2 | -1.63 -0.95 -1.23 | -0.06 -0.02 -0.01 | 0.00 0.03 | -2.17 -2.31", "N3 | 0.00 1.89 -1.23 | -0.01 0.07 -0.01 | 0.00 0.03 | -2.17 -2.31", "Al2 | -1.79 -1.03 2.02 | 0.00 0.00 0.00 | 0.00 0.01 | 2.46 2.46", "Al3 | 0.00 2.07 2.02 | 0.00 0.00 0.00 | 0.00 0.01 | 2.46 2.46", "N4 | 0.00 0.00 -3.47 | 0.00 0.00 -0.04 | 0.00 0.01 | -2.41 -2.45", "Al4 | -1.65 -0.96 -3.16 | 0.01 0.01 0.04 | 0.00 0.01 | 2.48 2.48", "Al5 | -1.58 2.73 -0.56 | 0.01 0.00 0.00 | 0.00 0.01 | 2.49 2.49", "Al6 | 0.00 0.00 -5.52 | 0.00 0.00 0.02 | 0.00 0.00 | 2.48 2.48"]}, "curves_in_HSE06": {"columns": "x | Q in u½Å | the cell's energy in eV above its own minimum, of S_N–Ti_Al(+2) | of S_N–Ti_Al(+1). Brackets mark a point that the curve leaves out, as one charge's electrons are changing their state there or before it, and a dash one that wasn't obtained.", "points": ["-2.06 | -2.00 | 2.612 | (4.888)", "-1.54 | -1.49 | 1.411 | (3.272)", "-1.03 | -1.00 | 0.611 | (2.041)", "-0.51 | -0.50 | 0.147 | (1.132)", "0.00 | 0.00 | 0.000 | (0.539)", "0.25 | 0.24 | 0.034 | 0.301", "0.50 | 0.49 | 0.133 | 0.133", "0.75 | 0.73 | 0.295 | 0.033", "1.00 | 0.97 | 0.518 | 0.000", "1.52 | 1.47 | 1.157 | 0.135", "2.09 | 2.03 | 2.134 | 0.592", "2.69 | 2.61 | 3.429 | 1.391", "3.33 | 3.24 | 5.100 | 2.590"]}, "host_crystal": {"primitive_cell_Å": ["3.1071 0.0000 0.0000", "-1.5536 2.6908 0.0000", "0.0000 0.0000 4.9789"], "supercell_matrix": [[-4, 0, 0], [1, -2, 2], [2, 5, 0]], "nearest_image_Å": 12.4, "means_over_directions_in_r²SCAN": {"optical_permittivity": 4.24, "static_permittivity": 8.23, "mean_longitudinal_optical_phonon_meV": 113}, "masses_of_one_band_and_valley_in_HSE06": {"electron": {"density_of_states": 0.3, "harmonic_mean": 0.3}, "hole": {"density_of_states": 1.6, "harmonic_mean": 0.64}}}, "notes_on_the_results": {"notes_with_values_in_HSE06_unless_they_name_another_method": ["In the search for starts this pair at +2 lay above its separated parts at every Fermi level, so there it isn't bound, and would last only while they can't move.", "In HSE06, DD-r²SCAN and r²SCAN the carrier changes its orbital on the defect between the minima. The curves keep to one orbital, so barriers beyond that change are less sure."]}, "run_times": ["HSE06 relaxation and search for lower electronic states in our DFT code, 3 runs (160 atoms): 21 to 34 s each on one H100.", "HSE06 in our DFT code: both charges' relaxations, the points of both curves, and the searches for lower electronic states (160 atoms): 172 s on one H100.", "HSE06 relaxation of the perfect supercell, and band edges in the primitive cell, in our DFT code (160 atoms): 16 s on one H200.", "HSE06 electron–phonon couplings with the band edges in our DFT code (160 atoms): 91 s on one H100.", "DD-r²SCAN in our DFT code: both charges' relaxations, the points of both curves, and the searches for lower electronic states (160 atoms): 180 s on one H100.", "DD-r²SCAN relaxation of the perfect supercell, and band edges in the primitive cell, in our DFT code (160 atoms): 17 s on one H200.", "HISS in our DFT code: both charges' relaxations, the points of both curves, and the searches for lower electronic states (160 atoms): 184 s on one H100.", "HISS relaxation of the perfect supercell, and band edges in the primitive cell, in our DFT code (160 atoms): 34 s on one H200.", "r²SCAN in our DFT code: both charges' relaxations, the points of both curves, and the searches for lower electronic states (160 atoms): 871 s on 32 vCPUs (Intel Xeon 6975P-C).", "r²SCAN relaxation of the perfect supercell, and band edges in the primitive cell, in our DFT code (160 atoms): 12 s on one H200."]}